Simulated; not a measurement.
{"formula": "InVBr3", "space_group": "Pnma", "property": "a calculation that gave no result", "of": {"calculation": "magnetocrystalline anisotropy", "settings": {"functional": "r2SCAN", "self-consistent": false}}, "method": {"name": "magnetocrystalline anisotropy, for the crystal as relaxed in r²SCAN+U+rVV10 (U = 1 eV on V)", "program": "dft"}, "notes": ["The remaining notes are on the crystal's structure and ground state.", "In our tests on five chlorides and bromides, the gap in r²SCAN with a U was up to 1.5 eV too narrow.", "r²SCAN+U+rVV10 can choose the wrong magnetic order, or give one to a crystal that really has none."], "structure": {"cell": {"a": 9.201, "b": 3.915, "c": 15.305}, "sites": [["In", "4c", 0.0411, 0.25, 0.1734], ["V", "4c", 0.3445, 0.25, 0.9464], ["Br", "4c", 0.2221, 0.25, 0.792], ["Br", "4c", 0.327, 0.25, 0.5], ["Br", "4c", 0.4744, 0.25, 0.1027]], "relaxed_in": "r²SCAN+U+rVV10 (U = 1 eV on V)", "starting_structure": "a guess, made by putting other elements into another crystal's structure, and relaxing or resizing it with learned potentials"}, "ground_state": {"method": "r²SCAN+U+rVV10", "program": "dft", "energy_above_hull_meV_per_atom": 8, "magnetic_order": "antiferromagnetic"}, "notes_on_the_results": {"notes": ["The anisotropy is not settled, since the spins' response to spin–orbit coupling comes out unstable. An unstable response may be the method's fault, or the calculated collinear order may be no minimum."]}, "run_times": {"this_calculation": ["r²SCAN single point with force-theorem magnetic anisotropy, stopped by an error, 3 runs (20 atoms, 24 k-points, spin-polarised): 2.2 to 4.7 min each on 16 vCPUs (Intel Xeon), summing to 9.7 min."]}}